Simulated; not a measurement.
{"formula": "MgNiRuP2", "space_group": "I-4m2", "property": "magnetic ground state among collinear orders", "method": {"name": "r²SCAN", "program": "dft", "known_error": "On metals of V to Ni other than oxides and halides in our tests, it told rightly whether a magnet has a net moment or is an antiferromagnet in 82 of 96, made strong magnets' net moments 14% too large on average, and gave moments to 13 of 22 that have no magnetic order. Its competing phases and elements may have used any of our builds. Put on one zero, their energies agreed within 0.13 meV per atom in nine of ten, but about one magnetic run in fifty ended in another state."}, "notes": ["The moments are spins alone, and a site's is that within a sphere whose radius is about 0.4 of its atom's shortest bond.", "Plain r²SCAN's moments in the antiferromagnetic metals that we tested were about right where the measured ones are large, but 1 to 2 μB too high where those are about 2 μB or less. Plain r²SCAN also gives moments, small or large, to many metals that have no magnetic order."], "caution": "Some of these results are doubtful; see the notes after them.", "values": {"magnetic_order": "antiferromagnetic", "kind_of_order_is_decided_in_this_method": false, "net_moment_μB_per_formula_unit": 0.0, "site_moments_μB": {"Ni": [0.19, -0.19], "Ru": [0.11, -0.11]}, "list_of_orders": [{"order": "no moments", "energy_meV_per_magnetic_atom": 0}, {"order": "the ground state's order (spins opposed in all of the Ni–Ni pairs at 5.36 Å)", "energy_meV_per_magnetic_atom": 0.6}]}, "structure": {"cell": {"a": 3.887, "c": 9.207}, "sites": [["Mg", "2a", 0, 0, 0], ["Ni", "2c", 0, 0.5, 0.25], ["Ru", "2d", 0, 0.5, 0.75], ["P", "4e", 0, 0, 0.3818]], "relaxed_in": "r²SCAN", "starting_structure": "a calculated one from the Open Quantum Materials Database"}, "ground_state": {"method": "r²SCAN", "program": "dft", "energy_above_hull_meV_per_atom": 77}, "notes_on_the_results": {"notes": ["By their coarse meshes of k-points, the list's energies can be several meV off.", "The magnetic order is undecided, since the lowest states are too close to rank with confidence. The values are for one of them. Spins are parallel out to 3.89 Å, and opposed in all of the Ni–Ru pairs at 4.60 Å and in all of the Ni–Ni pairs at 5.36 Å. The spins form alternating (001) layers, 4.6 Å apart. Only some starts reach its moments, and DFT often gives such a metal moments that the real one lacks, so this one's may not be real.", "This is the lowest state found from seven collinear starts. The list's distances and energies, per Ni or Ru atom, are from rougher runs with fewer k-points, on the structure relaxed from parallel spins. With the full k-points, and relaxed only where that promised a gain, this state lies 0.8 meV per Ni or Ru atom below the state without moments. Relaxing this order promised next to no gain, so its structure is the one to which the parallel start relaxed."]}}